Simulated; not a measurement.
{"formula": "Li2CoP4O12", "space_group": "C2/c", "property": "electric field gradients and quadrupole couplings", "method": {"name": "r²SCAN+U (U = 2.3 eV on Co)", "program": "dft", "known_error": "In our tests on 74 crystals, none a known magnet or with a U, 83 quadrupole couplings lay typically 10% from the measured ones, but small ones can be far off, and in four salts with nearly degenerate d orbitals Fe's Mössbauer splittings were mostly 1.6 to 3 times too large."}, "notes": ["The gradients are for atoms at rest. Vzz is the tensor's principal value of largest size. A coupling is the size of eQVzz/h, for the isotope's tabulated quadrupole moment Q (Stone, IAEA, INDC(NDS)-0833, 2021). A site's number counts its element's sites in the structure's order.", "The gradients are those of the magnetic state, whose order, uneven filling of the orbitals or slight distortion can give a site a gradient or an asymmetry that the structure's symmetry forbids. Where it makes a site's atoms differ, the largest is given. An NQR line leaves out the hyperfine field of that order, which would split it.", "The remaining notes are on the crystal's structure and ground state.", "In our tests on oxides, the gap in r²SCAN with a U missed measured ones by 0.5 eV on average, and was about as often too wide as too narrow.", "r²SCAN+U can choose the wrong magnetic order, or give one to a crystal that really has none."], "caution": "The crystal's structure or ground state is in some doubt; see the notes after the results.", "values": {"sites": {"Li": {"Vzz_1e21_V_per_m2": -0.175, "asymmetry": 0.79, "isotope": "7Li", "quadrupole_coupling_size_MHz": 0.17, "highest_NQR_line_MHz": 0.093}, "Co": {"Vzz_1e21_V_per_m2": 9.81, "asymmetry": 0.31, "Vzz_axis": "at 56° to its shortest bond (to O)", "isotope": "59Co", "quadrupole_coupling_size_MHz": 99.6, "highest_NQR_line_MHz": 21.1}, "P1": {"Vzz_1e21_V_per_m2": -7.1, "asymmetry": 0.65}, "P2": {"Vzz_1e21_V_per_m2": -7.51, "asymmetry": 0.55}, "O1": {"Vzz_1e21_V_per_m2": 14.1, "asymmetry": 0.32, "isotope": "17O", "quadrupole_coupling_size_MHz": 8.7, "highest_NQR_line_MHz": 2.56}, "O2": {"Vzz_1e21_V_per_m2": 13.4, "asymmetry": 0.39, "isotope": "17O", "quadrupole_coupling_size_MHz": 8.29, "highest_NQR_line_MHz": 2.42}, "O3": {"Vzz_1e21_V_per_m2": 7.96, "asymmetry": 0.33, "isotope": "17O", "quadrupole_coupling_size_MHz": 4.93, "highest_NQR_line_MHz": 1.45}, "O4": {"Vzz_1e21_V_per_m2": 8.7, "asymmetry": 0.39, "isotope": "17O", "quadrupole_coupling_size_MHz": 5.38, "highest_NQR_line_MHz": 1.57}, "O5": {"Vzz_1e21_V_per_m2": 8.65, "asymmetry": 0.34, "isotope": "17O", "quadrupole_coupling_size_MHz": 5.35, "highest_NQR_line_MHz": 1.57}, "O6": {"Vzz_1e21_V_per_m2": 8.39, "asymmetry": 0.62, "isotope": "17O", "quadrupole_coupling_size_MHz": 5.2, "highest_NQR_line_MHz": 1.46}, "O7": {"Vzz_1e21_V_per_m2": 13.6, "asymmetry": 0.32, "isotope": "17O", "quadrupole_coupling_size_MHz": 8.39, "highest_NQR_line_MHz": 2.47}}}, "structure": {"cell": {"a": 9.166, "b": 14.277, "c": 7.545, "beta": 102.55}, "sites": [["Li", "8f", 0.1623, 0.1534, 0.2453], ["Co", "4e", 0, 0.6283, 0.25], ["P", "8f", 0.1002, 0.1744, 0.6221], ["P", "8f", 0.1373, 0.4275, 0.1737], ["O", "4e", 0, 0.3895, 0.25], ["O", "4e", 0, 0.8687, 0.25], ["O", "8f", 0.0257, 0.1623, 0.4282], ["O", "8f", 0.1392, 0.4679, 0.6671], ["O", "8f", 0.1485, 0.3727, 0.0095], ["O", "8f", 0.1519, 0.2706, 0.6884], ["O", "8f", 0.2329, 0.1018, 0.6574]], "relaxed_in": "r²SCAN+U (U = 2.3 eV on Co)", "starting_structure": "a calculated one from the Materials Project"}, "ground_state": {"method": "r²SCAN+U", "program": "dft", "energy_above_hull_meV_per_atom": 27, "magnetic_order": "ferromagnetic", "kind_of_order_is_decided_in_this_method": false}, "notes_on_the_results": {"notes": ["By Löwdin's projections, Co's d orbitals hold 7.19 electrons, and dxy + dx²−y² − (dxz + dyz)/2 − dz² is +0.36, with z along the axis of Vzz. These counts move charge from anions to cations, so they compare only between sites with like neighbours, and to about 0.03 electron. A positive imbalance makes Vzz more positive, but uneven p orbitals, which aren't counted, often outweigh it.", "The remaining notes are on the crystal's structure and ground state.", "Another structure of this formula, one from the Materials Project in space group P2_1/c, lies 11 meV per atom below the crystal.", "The magnetic order is undecided, since the lowest states are too close to rank with confidence.", "The electrons with a U may settle in several states, and this is the lowest that a search found in this cell."]}, "run_times": {"this_property": ["r²SCAN+U single point with electric field gradients (38 atoms, 96 k-points, spin-polarised): 58 s on 16 vCPUs (Intel Xeon).", "r²SCAN+U single point (38 atoms, 96 k-points, spin-polarised): 1.7 min on 16 vCPUs (Intel Xeon).", "Together these used 42 vCPU-minutes."]}}